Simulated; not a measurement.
{"property": "formation energy and charge levels of a defect in a 2D semiconductor or insulator", "host": "monolayer MoS₂ (2H)", "formula": "MoS2", "defect": "Zr on a site of Mo beside O on a site of S", "symbol": "Zr_Mo–O_S", "series": ["Atoms on a site of Mo, beside O on a site of S, in monolayer MoS₂, with what is put in changing", "Monolayers with Zr on the site of a cation beside O on the site of an anion, with the host changing"], "method": "Plane-wave PAW DFT in our DFT code, on a free-standing monolayer that repeats only in its plane, with no symmetry and no vibrations. r²SCAN+rVV10 made 68 rough relaxations in a cell of 48 sites at one k-point, from different sites, remade bonds, random moves and net spins, and from the lowest neutral shapes among 120 relaxations in the learned potential PET-MAD and in another. r²SCAN+rVV10 relaxed the lowest few at each charge in the main cell of 108 sites at Γ, and HSE06, which has no dispersion here, relaxed the lowest few of those, and each charge's shape at the next. r²SCAN+rVV10 also tried HSE06's lowest. rev-vdW-DF2 relaxed only r²SCAN+rVV10's lowest, or failing that HSE06's. Each of these three functionals has its own lattice, which is held. Forces were brought under 0.025 eV/Å. The charges from −2 to +2 were tried. The screened hybrid is a single point on HSE06's structure. It is r²SCAN with a share of exact exchange that follows the sheet's calculated screening, from 6% at short range to 100% at long range. Spin–orbit coupling is only in the values that name it, which are single points with any moment along the normal. Each listed charge's lowest state in the main cell was tested by our DFT code's search for lower electronic states. A charged cell is corrected to a lone defect by our own form of the dielectric-slab correction (after Komsa and others, Phys. Rev. X 4, 031044), with r²SCAN+rVV10's static polarisabilities and the far atoms' potentials.", "lab_check_and_known_error": "This kind missed its lab check for levels, sites and ionisation energies, and passed it for the type of doping. The levels were measured by tunnelling in Mo and W dichalcogenides on substrates, while these sheets are free, and are themselves uncertain by 0.1 to 0.35 eV. With spin–orbit shifts added, HSE06's one-electron levels missed 21 measured depths by 0.30 eV on average (14% of the gap, against a mark of 10%), mostly by being shallower, and ordered 87% of clearly different pairs rightly. Its charge transition levels missed 12 by 0.29 eV (15%), the screened hybrid's by 0.27 (14%), and both ordered only 55% rightly. HSE06 had the measured type of doping in 24 of 26 cases, and the site, shape or spin in 10 of 14, some of them measured on thicker crystals, and two hosts' ionisation energies missed by 3% on average. Before doubtful measurements were set aside those were 25 of 29, 10 of 15 and, for three hosts, 6%. No formation energy was checked against a measurement. In r²SCAN+rVV10, and mostly in Mo and W dichalcogenides, a cell about twice as large moved formation energies and levels by 0.02 eV on average (under 1% of the mean energy or gap), though a shallow carrier's can move by 0.2. In that functional VASP repeated 49 formation energies to 0.02 eV on average (0.7% of their mean size), and 99 levels to under 0.01 eV (0.3% of the gap). In 59 cases from across this kind, a search with three times the starts found an HSE06 state that was over 0.1 eV lower (4% of a typical gap) at 10 of 195 charges, by up to 0.85 eV, though at none in a Mo or W dichalcogenide.", "definitions": "A defect counts as named while its guests stay near their sites and no other atom leaves its own by most of a bond. Other defects of the same atoms, such as swaps, weren't searched in full. Charge transition levels are thermodynamic, between the lowest shapes and spins found at each charge, and include the weakly screened energy of charging a sheet in vacuum. Of the band gaps, only the screened hybrid's and G₀W₀'s have that energy too, so a level just beyond another method's edge (a negative depth) can be inside a free sheet's gap. The screened hybrid's depths can be a few tenths of an eV too large, as its gap is mostly wider than G₀W₀'s and lacks spin–orbit coupling. A substrate or a dielectric would narrow the gap, and make donors and acceptors shallower. A carrier spreads over the cell if its mean weight on the outer half of the atoms is over 60% of that on all. A charge that is only such a carrier isn't counted, and a method that doesn't hold a charge has no value for its levels. A defect that is positive at mid-gap acts as a donor, and one that is negative as an acceptor, while a neutral one may still be a deep trap. There two charges are given where a level lies within 0.1 eV, and a neutral defect's spread carrier counts as given up. The screening length is 2π times the in-plane polarisability. One-electron levels are Kohn–Sham eigenvalues above that method's valence band, aligned by the far atoms with no charge correction. They're among the ten bands on either side of the last filled one, less those that spread over the cell. Without spin or spin–orbit coupling each holds two electrons. HSE06's solid reservoirs have r²SCAN+rVV10's cells, which are scaled to its own minimum unless they hold layers, chains or molecules. In a limit that is rich in one of the host's elements, the monolayer sets the other's, and no further compound is considered. A method in which the monolayer is unstable against its elements has no such limits. Heights count from the bent sheet, and nearest atoms are in Å from the defect's middle, with z along the normal. Moments are Hirshfeld's. A small v is a vacancy.", "notes": ["Zr_Mo–O_S(0) has opposed moments in HSE06, which favours them, so it may be a broken-symmetry stand-in for the true spin state. Its largest moment is 0.3 μB there, and 0.0 in r²SCAN+rVV10.", "In HSE06 the level to the charge +2 lies well inside the valence band, and isn't listed."], "host_values": {"lattice_constants_Å": {"HSE06": [3.15], "r²SCAN+rVV10": [3.172], "rev-vdW-DF2": [3.17]}, "bonds_in_HSE06_Å": {"Mo–S": [2.39]}, "band_gap_eV": {"HSE06": 2.22, "screened hybrid": 2.75, "r²SCAN+rVV10": 1.77, "rev-vdW-DF2": 1.73, "r²SCAN+rVV10 with spin–orbit coupling": 1.73, "G₀W₀ from r²SCAN, on HSE06's structure": 2.49}, "valence_band_from_the_vacuum_eV": {"HSE06": -6.38, "screened hybrid": -6.66, "r²SCAN+rVV10": -6.16, "rev-vdW-DF2": -6.16, "r²SCAN+rVV10 with spin–orbit coupling": -6.12}, "static_screening_length_in_r²SCAN+rVV10_Å": 42.2, "formation_energy_eV_per_formula_unit": {"HSE06": -2.92, "r²SCAN+rVV10": -2.78, "rev-vdW-DF2": -2.68}}, "formation_energy_when_neutral_eV": {"from hcp Zr, O₂ gas, bcc Mo and α-S": {"HSE06": -1.75, "r²SCAN+rVV10": -2.34, "rev-vdW-DF2": -2.15}, "on the two limits": "They are lower bounds, since a guest's own compounds with the host's elements may form first, which can raise them by several eV.", "Mo-rich, with Zr from hcp Zr and O from O₂ gas": {"HSE06": -3.21, "r²SCAN+rVV10": -3.73, "rev-vdW-DF2": -3.49}, "S-rich, with Zr from hcp Zr and O from O₂ gas": {"HSE06": -4.68, "r²SCAN+rVV10": -5.12, "rev-vdW-DF2": -4.83}}, "energy_to_part_it_into_its_two_neutral_defects_eV": {"HSE06": 0.59, "r²SCAN+rVV10": 0.59, "rev-vdW-DF2": 0.6}, "charge_with_the_Fermi_level_at_mid_gap": {"HSE06": "-1", "screened hybrid": "-1", "r²SCAN+rVV10": "-1", "rev-vdW-DF2": "-1"}, "charges_stable_within_the_gap": {"HSE06": [0, -1, -2], "screened hybrid": [1, 0, -1, -2]}, "charge_transition_levels": [{"transition": "(+1/0)", "from_the_vacuum_eV": {"HSE06": -6.43, "screened hybrid": -6.42, "r²SCAN+rVV10": -6.42, "r²SCAN+rVV10 with spin–orbit coupling": -6.39}, "above_the_valence_band_eV": {"HSE06": -0.05, "screened hybrid": 0.24, "r²SCAN+rVV10": -0.26, "r²SCAN+rVV10 with spin–orbit coupling": -0.26}, "below_the_conduction_band_eV": {"HSE06": 2.27, "screened hybrid": 2.52, "r²SCAN+rVV10": 2.02, "r²SCAN+rVV10 with spin–orbit coupling": 1.99}}, {"transition": "(0/-1)", "from_the_vacuum_eV": {"HSE06": -5.46, "screened hybrid": -5.45, "r²SCAN+rVV10": -5.38, "rev-vdW-DF2": -5.4, "r²SCAN+rVV10 with spin–orbit coupling": -5.38}, "above_the_valence_band_eV": {"HSE06": 0.91, "screened hybrid": 1.2, "r²SCAN+rVV10": 0.78, "rev-vdW-DF2": 0.76, "r²SCAN+rVV10 with spin–orbit coupling": 0.74}, "below_the_conduction_band_eV": {"HSE06": 1.31, "screened hybrid": 1.55, "r²SCAN+rVV10": 0.99, "rev-vdW-DF2": 0.96, "r²SCAN+rVV10 with spin–orbit coupling": 0.99}}, {"transition": "(-1/-2)", "from_the_vacuum_eV": {"HSE06": -4.43, "screened hybrid": -4.42, "r²SCAN+rVV10": -4.38, "rev-vdW-DF2": -4.43, "r²SCAN+rVV10 with spin–orbit coupling": -4.37}, "above_the_valence_band_eV": {"HSE06": 1.95, "screened hybrid": 2.24, "r²SCAN+rVV10": 1.79, "rev-vdW-DF2": 1.73, "r²SCAN+rVV10 with spin–orbit coupling": 1.75}, "below_the_conduction_band_eV": {"HSE06": 0.28, "screened hybrid": 0.51, "r²SCAN+rVV10": -0.02, "rev-vdW-DF2": -0.01, "r²SCAN+rVV10 with spin–orbit coupling": -0.02}}], "agreement_of_the_methods": "HSE06, r²SCAN+rVV10 and rev-vdW-DF2 agree on the sign of the formation energy from the elements, and span 0.59 eV, or 25% of the largest. HSE06, screened hybrid, r²SCAN+rVV10 and rev-vdW-DF2 agree on its charge at mid-gap. From the vacuum, the 3 functionals' (+1/0) levels span 0.01 eV, or 0% of HSE06's gap. From the vacuum, the 4 functionals' (0/-1) levels span 0.08 eV, or 4% of HSE06's gap. From the vacuum, the 4 functionals' (-1/-2) levels span 0.05 eV, or 2% of HSE06's gap.", "states": [{"charge": 1, "method": "HSE06", "net_spin_μB": 1, "structure": "One Zr lies 0.06 Å along the normal and 0.12 Å sideways from a site of Mo, with 1 O at 2.05 Å, 5 S at 2.52 (×2), 2.54 (×2) and 2.58 Å and 6 Mo at 3.11 (×2), 3.23 (×2) and 3.32 (×2) Å. One O lies 0.56 Å inwards and 0.15 Å sideways from a site of S, with 1 Zr at 2.05 Å and 2 Mo at 2.05 Å. The two sites are 2.39 Å apart. The Zr and the O are 2.05 Å apart.", "largest_moments_μB": ["Mo 0.32", "Mo 0.32", "Mo -0.28", "Mo -0.28", "Mo 0.28", "Mo 0.28", "Zr 0.11"], "Bader_charges_e": ["Zr +2.06", "O -1.15"], "one_electron_levels_in_the_gap_eV": {"HSE06": ["0.76: up, empty, 55% on Mo, 34% on S, 9% on Zr", "1.93: up, empty, 75% on Mo, 23% on S", "0.53: down, empty, 63% on Mo, 27% on S, 8% on Zr", "0.81: down, empty, 50% on Mo, 35% on S, 11% on Zr"], "r²SCAN+rVV10 with spin–orbit coupling": ["0.11: empty", "0.34: empty", "0.38: empty"]}, "charge_correction_eV": 0.73, "nearest_atoms": ["Zr 0.00 -0.92 0.03", "O 0.00 0.92 0.94", "Mo -1.53 1.78 -0.12", "Mo 1.53 1.78 -0.12", "S 1.67 -2.01 -1.55", "S -1.67 -2.01 -1.55", "S 1.69 -1.99 1.57", "S -1.69 -1.99 1.57", "S 0.00 0.91 -1.77", "S 3.06 0.80 1.48", "S -3.06 0.80 1.48", "S -1.55 3.52 1.49", "S 1.55 3.52 1.49", "Mo 1.63 -3.81 0.02", "Mo -1.63 -3.81 0.02", "Mo 3.22 -1.07 -0.01", "Mo -3.22 -1.07 -0.01", "Mo 0.00 4.44 -0.07"], "next_states_found": [{"higher_by_eV": {"HSE06": 0.11}, "net_spin_μB": 3, "structure": "One Zr lies 0.06 Å along the normal and 0.11 Å sideways from a site of Mo, with 1 O at 2.07 Å, 5 S at 2.52 (×4) and 2.57 Å and 6 Mo at 3.11 (×2), 3.23 (×2) and 3.32 (×2) Å. One O lies 0.54 Å inwards and 0.14 Å sideways from a site of S, with 2 Mo at 2.05 Å and 1 Zr at 2.07 Å. The two sites are 2.39 Å apart. The Zr and the O are 2.08 Å apart."}]}, {"charge": 0, "method": "HSE06", "net_spin_μB": 0, "structure": "One Zr lies 0.12 Å sideways from a site of Mo, with 1 O at 2.07 Å, 5 S at 2.51, 2.53 (×3) and 2.56 Å and 6 Mo at 3.06, 3.09, 3.19, 3.24 and 3.31 (×2) Å. One O lies 0.55 Å inwards and 0.14 Å sideways from a site of S, with 2 Mo at 2.02 and 2.04 Å and 1 Zr at 2.07 Å. The two sites are 2.39 Å apart. The Zr and the O are 2.07 Å apart.", "largest_moments_μB": ["Mo 0.29", "Mo -0.24", "Mo -0.24", "Mo 0.19", "Mo 0.08", "Mo -0.06"], "Bader_charges_e": ["Zr +2.03", "O -1.14"], "one_electron_levels_in_the_gap_eV": {"HSE06": ["0.11: up, filled, 66% on Mo, 28% on S, 5% on Zr", "0.79: up, empty, 51% on Mo, 34% on S, 10% on Zr", "0.87: down, empty, 52% on Mo, 35% on S, 10% on Zr"], "r²SCAN+rVV10 with spin–orbit coupling": ["0.39 (×2): empty"]}, "nearest_atoms": ["Zr -0.02 -0.92 0.00", "O 0.02 0.92 0.94", "Mo 1.52 1.76 -0.12", "Mo -1.53 1.73 -0.11", "S 1.69 -1.98 1.55", "S 1.68 -2.00 -1.55", "S -1.68 -1.99 1.55", "S -1.67 -2.01 -1.57", "S 0.00 0.91 -1.78", "S 1.55 3.52 1.48", "S -1.55 3.50 1.48", "S 3.07 0.80 1.48", "S -3.08 0.81 1.49", "Mo -3.20 -1.03 -0.02", "Mo 1.64 -3.80 0.01", "Mo -1.64 -3.80 0.00", "Mo 3.22 -1.06 -0.02", "Mo 0.00 4.45 -0.07"], "next_states_found": [{"higher_by_eV": {"HSE06": 0.11}, "net_spin_μB": 2, "structure": "One Zr lies 0.11 Å sideways from a site of Mo, with 1 O at 2.08 Å, 5 S at 2.51 (×2), 2.54 (×2) and 2.55 Å and 6 Mo at 3.05, 3.10, 3.17, 3.25, 3.30 and 3.33 Å. One O lies 0.54 Å inwards and 0.14 Å sideways from a site of S, with 2 Mo at 2.02 and 2.05 Å and 1 Zr at 2.08 Å. The two sites are 2.39 Å apart. The Zr and the O are 2.07 Å apart."}]}, {"charge": -1, "method": "HSE06", "net_spin_μB": 1, "structure": "One Zr lies 0.12 Å sideways from a site of Mo, with 1 O at 2.07 Å, 5 S at 2.53 Å and 6 Mo at 3.06 (×2), 3.20 (×2) and 3.31 (×2) Å. One O lies 0.54 Å inwards and 0.13 Å sideways from a site of S, with 2 Mo at 2.04 Å and 1 Zr at 2.07 Å. The two sites are 2.38 Å apart. The Zr and the O are 2.08 Å apart.", "largest_moments_μB": ["Mo 0.26", "Mo 0.26", "Zr 0.10", "Mo 0.07", "Mo 0.07", "S 0.05", "S 0.05"], "Bader_charges_e": ["Zr +2.01", "O -1.15"], "one_electron_levels_in_the_gap_eV": {"HSE06": ["0.39: up, filled, 50% on Mo, 36% on S, 10% on Zr, 5% on O", "0.22: down, filled, 66% on Mo, 27% on S, 6% on Zr", "0.27: down, filled, 63% on Mo, 29% on S, 6% on Zr", "1.09: down, empty, 52% on Mo, 36% on S, 9% on Zr"], "r²SCAN+rVV10 with spin–orbit coupling": ["0.01: filled", "0.12: filled", "0.22: filled", "0.39: filled", "0.67: empty"]}, "charge_correction_eV": 0.77, "nearest_atoms": ["Zr 0.00 -0.92 -0.02", "O 0.00 0.92 0.95", "Mo -1.53 1.73 -0.12", "Mo 1.53 1.73 -0.12", "S 1.66 -1.98 1.55", "S -1.66 -1.98 1.55", "S 1.66 -2.01 -1.58", "S -1.66 -2.01 -1.58", "S 0.00 0.90 -1.79", "S -1.55 3.50 1.49", "S 1.55 3.50 1.49", "S 3.07 0.81 1.48", "S -3.07 0.81 1.49", "Mo 3.19 -1.03 -0.03", "Mo -3.19 -1.03 -0.03", "Mo 1.63 -3.79 0.00", "Mo -1.63 -3.79 0.00", "Mo 0.00 4.44 -0.06"]}, {"charge": -2, "method": "HSE06", "net_spin_μB": 0, "structure": "One Zr lies 0.09 Å sideways from a site of Mo, with 1 O at 2.11 Å, 5 S at 2.51 (×4) and 2.53 Å and 6 Mo at 3.07 (×2), 3.19 (×2) and 3.26 (×2) Å. One O lies 0.53 Å inwards and 0.12 Å sideways from a site of S, with 2 Mo at 2.03 Å and 1 Zr at 2.11 Å. The two sites are 2.39 Å apart. The Zr and the O are 2.12 Å apart.", "Bader_charges_e": ["Zr +1.99", "O -1.15"], "one_electron_levels_in_the_gap_eV": {"HSE06": ["0.29 (×2): filled, 64% on Mo, 29% on S, 6% on Zr", "0.68: filled, 50% on Mo, 36% on S, 10% on Zr"], "r²SCAN+rVV10 with spin–orbit coupling": ["0.21 (×2): filled", "0.31 (×2): filled", "0.67 (×2): filled"]}, "charge_correction_eV": 3.09, "nearest_atoms": ["Zr 0.00 -0.93 -0.06", "O 0.00 0.93 0.95", "Mo -1.52 1.74 -0.12", "Mo 1.52 1.74 -0.12", "S 1.64 -1.93 1.56", "S -1.64 -1.93 1.56", "S 1.65 -1.98 -1.62", "S -1.65 -1.98 -1.62", "S 0.00 0.91 -1.80", "S -1.54 3.51 1.49", "S 1.54 3.51 1.49", "S -3.07 0.82 1.48", "S 3.07 0.82 1.48", "Mo -3.18 -1.01 -0.04", "Mo 3.19 -1.01 -0.04", "Mo 1.60 -3.77 -0.01", "Mo -1.60 -3.77 -0.01", "Mo 0.00 4.46 -0.06"]}], "run_times": ["r²SCAN+rVV10 single point in our DFT code (48 atoms): 16 s on 4 vCPUs (AMD EPYC).", "r²SCAN+rVV10 rough relaxations of the search, up to eight in turn, in our DFT code, 15 runs (48 atoms): 55 to 1,103 s each on 4 vCPUs (AMD EPYC 9755).", "relaxations with a learned potential, and not DFT (48 atoms): 9 s on one shared H100.", "relaxations with the learned potential PET-MAD, and not DFT (48 atoms): 72 s on 16 vCPUs (Intel Xeon).", "r²SCAN+rVV10 single point in our DFT code, 6 runs (108 atoms): 28 to 113 s each on 16 vCPUs (AMD EPYC, AMD EPYC 9755, Intel Xeon 6975P-C).", "r²SCAN+rVV10 relaxation in our DFT code, 8 runs (108 atoms): 77 to 337 s each on 16 vCPUs (AMD EPYC 9755, Intel Xeon 6975P-C, Intel Xeon Platinum 8259CL).", "HSE06 single point in our DFT code (108 atoms): 13 s on one H200.", "HSE06 relaxation in our DFT code, 9 runs (108 atoms): 15 to 27 s each on one H100.", "HSE06 search for a lower electronic state in our DFT code, 5 runs (108 atoms): 41 to 200 s each on one H100.", "screened hybrid single point in our DFT code (108 atoms): 24 s on one H200.", "screened hybrid single point with a search for a lower electronic state in our DFT code, 5 runs (108 atoms): 46 to 136 s each on one H100.", "rev-vdW-DF2 single point in our DFT code (108 atoms): 30 s on 16 vCPUs (AMD EPYC).", "rev-vdW-DF2 relaxation with a search for a lower electronic state in our DFT code, 5 runs (108 atoms): 100 to 344 s each on 16 vCPUs (AMD EPYC 9755, Intel Xeon 6975P-C).", "r²SCAN+rVV10 search for a lower electronic state in our DFT code, 4 runs (108 atoms): 312 to 621 s each on 16 vCPUs (AMD EPYC 9755, Intel Xeon 6975P-C).", "r²SCAN+rVV10 spin–orbit single point in our DFT code (108 atoms): 11 s on one H200.", "r²SCAN+rVV10 spin–orbit single point with a search for a lower electronic state in our DFT code, 4 runs (108 atoms): 18 to 50 s each on one H100."]}